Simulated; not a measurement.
{"subject": "Diffusion of one Nb adatom on Mg(0001)", "series": ["Adatoms on Mg(0001), in which the adatom changes", "Nb adatoms on metals' close-packed faces, in which the substrate's metal changes"], "substrate": "The cell has Mg₆₄ and one adatom, in 12.71 × 12.71 Å at 60°, and is 23.2 Å high. It was cut from the hcp crystal (a = 3.177 Å in r²SCAN+rVV10, and r²SCAN+rVV10's c/a of 1.618), with close-packed rows along x, and its lowest 32 atoms are held. The clean slab was relaxed in each semilocal method, also from one random shake, which found nothing lower by over 0.02 eV. No other reconstruction was tried, whatever the real face does.", "method": {"r²SCAN+rVV10": "Plane-wave PAW in the DFT code, with a cutoff of 450 eV (the middle of a smooth one), 3 × 3 k-points centred on Γ, Gaussian smearing of 0.15 eV extrapolated to zero, and a dipole correction. Spin is collinear, with a free moment. Each site and saddle is converged to 0.03 eV/Å on DFT's own forces, and each saddle's DFT curvature along its path is negative or nearly zero, unless a doubt says otherwise. Forces had an SCF tolerance of 1e-6 eV an atom, which is looser than the default. Each energy had the default, and the program's search for lower electronic states.", "PBEsol": "Converged in the same way at its own lattice constant (-0.0%), with a cutoff of 420 eV. Its points began at r²SCAN+rVV10's, and it had no search of its own for other sites or paths.", "RPBE": "Converged in the same way at its own lattice constant (+1.7%), with a cutoff of 420 eV. Its points began at r²SCAN+rVV10's, and it had no search of its own for other sites or paths.", "search": "The learned potential PET-MAD-S v1.6.0 and then PET-OMat-S v1.0.0, corrected to this case's 14 r²SCAN+rVV10 points, proposed the structures. From 6 unlike places it found 1 site and traced 2 paths between sites, and 6 exchanges with one surface atom, of which DFT followed the lowest if it came within about 0.6 eV of the hops. Every energy here is DFT's, but which sites a saddle joins, and the stability of each point in other directions, rest on that corrected potential. An exchange that DFT didn't follow can still end far below the adatom's lowest site.", "left_out": "The energies have no zero-point or thermal part, and no spin–orbit coupling. The cell is neutral, and the surface has no defects but those named."}, "known_errors": ["Against 87 measured barriers on flat faces, mostly of metals, r²SCAN+rVV10's median error is 26% (0.08 eV), more often too high than too low, which misses our mark of 20%. Between cases that share an adatom or a substrate and differ by over 0.1 eV, it has the right order in 169 of 186 pairs, with a mean error of 47% of the mean difference. The measurements have errors too, and those of different laboratories sometimes differ severalfold. On the 67 that all three have, the median errors are 25% in r²SCAN+rVV10, 26% in PBEsol and 19% in RPBE.", "Against 26 measured adsorption energies of metal atoms, nearly all on metals, r²SCAN+rVV10's median error is 26% (0.53 eV; always guessing the measured median gives 15%), and it binds too strongly in 21. That misses our mark of 10%.", "A harder search from other starts, begun on another potential, was made for 24 random cases of this sort. It changed none of 31 barriers by over 0.03 eV, and 2 more had a value in only one of the searches. Rearranged structures are only met by chance, and it met one over 0.1 eV below the usual search's lowest in 1 of those cases. In one its lowest site was 1.6 eV (20%) higher.", "In 15 random cases on flat metals, two more layers with a finer k-mesh and more vacuum changed barriers by a mean of 0.01 eV (2% of their mean size) and at most 0.03 eV, and adsorption energies by a mean of 0.04 eV (1% or less of their mean size) and at most 0.14 eV. In 1 case the larger cell gave no barrier. In one more the two cells' lowest sites were unlike structures, 2.8 eV apart.", "In 11 random cases on flat metals, a wider cell changed barriers by a mean of 0.01 eV (3% of their mean size) and at most 0.07 eV, and adsorption energies by a mean of 0.04 eV (1% of their mean size) and at most 0.11 eV. In one more the two cells' lowest sites were unlike structures, 1.1 eV apart."], "meanings": "An adsorption energy is from the clean slab and the free atom, and is negative where the atom binds. A barrier for hopping is the highest saddle on the lowest route that was found from the adatom's lowest site to a copy of it, less that site's energy. A structure counts as rearranged, and not as a site, if an atom of the slab has left its place, or if the adatom lies over 2 Å below where it would touch the slab from above (by covalent radii).", "energies_eV": {"barrier for hopping, in the easiest direction": {"r²SCAN+rVV10": 0.044, "PBEsol": 0.028, "RPBE": 0.044}, "adsorption energy": {"r²SCAN+rVV10": -2.622, "PBEsol": -2.988, "RPBE": -2.418}}, "agreement_between_methods": ["The barrier for hopping spans 0.016 eV among these 3 methods, or 41% of their mean size.", "The adsorption energy spans 0.570 eV among these 3 methods, or 21% of their mean size.", "They agree on the sign of each energy that more than one of them gives."], "rates_per_second": {"about": "At 25, 100, 250 and 400 °C, for crossing one copy of that saddle from the site that its barrier counts from, by transition-state theory with no tunnelling or recrossing. Every method takes r²SCAN+rVV10's prefactors, which treat the adatom alone, on a held slab, as a quantum harmonic oscillator. The prefactors haven't been checked against measurements, and an error of 0.1 eV in a barrier changes a rate 49-fold at 25 °C and 5.6-fold at 400 °C.", "hopping, in the easiest direction": {"prefactor": "1.4e12, 1.4e12, 1.4e12, 1.4e12 (from vibrations of 1.3, 2.3 and 3.7 THz at the site, and 2.1 and 3.7 THz across the saddle)", "note": "The barrier is under 3 kT from 25 °C in r²SCAN+rVV10, PBEsol and RPBE. The motion is then no longer by separate hops, and the rate is only a scale.", "r²SCAN+rVV10": "2.5e11, 3.5e11, 5.2e11, 6.5e11", "PBEsol": "4.7e11, 5.8e11, 7.5e11, 8.6e11", "RPBE": "2.5e11, 3.5e11, 5.2e11, 6.5e11", "fastest_over_slowest": "1.9, 1.6, 1.4, 1.3"}}, "routes_in_r²SCAN+rVV10": {"barrier for hopping, in the easiest direction": "Routes of this height span the whole plane. On the corrected potential one of them has 2 moves, of 1.7 and 1.5 Å, and advances by (1.6, -2.8) Å."}, "sites_and_saddles_in_r²SCAN+rVV10": {"lowest site": {"place": "a bridge", "nearest_neighbours_A": "2 Mg at 2.80, 1 Mg at 3.15, 1 Mg at 3.22", "height_over_the_clean_slab's_outermost_atom_A": 1.95, "most_displaced_atom_of_the_slab": "Mg, by 0.29 Å", "adatom's_Hirshfeld_moment_muB": 3.78, "cell's_moment_muB": 3.99, "change_in_the_work_function_eV": -0.36, "atoms_around_the_adatom_A": "Nb 0.00 0.00 0.00; Mg 0.80 -1.52 -2.21; Mg -0.93 1.47 -2.20; Mg 2.21 1.29 -1.85; Mg -2.32 -1.33 -1.79; Mg 3.92 -1.40 -1.94; Mg 0.73 4.12 -1.94"}, "saddle of the hop": {"energy_over_the_lowest_site_eV": 0.044, "place": "0.5 Å from an hcp hollow (above an atom of the second layer)", "nearest_neighbours_A": "1 Mg at 2.74, 2 Mg at 2.94", "height_over_the_clean_slab's_outermost_atom_A": 1.96, "most_displaced_atom_of_the_slab": "Mg, by 0.40 Å", "adatom's_Hirshfeld_moment_muB": 3.81, "cell's_moment_muB": 4.07, "change_in_the_work_function_eV": -0.35, "adatom's_rough_share_of_the_motion_along_the_path": 0.7, "atoms_around_the_adatom_A": "Nb 0.00 0.00 0.00; Mg 1.26 -0.73 -2.33; Mg -0.49 2.11 -1.99; Mg -2.07 -0.63 -1.99; Mg -0.44 -3.28 -1.82; Mg 2.63 2.03 -1.82"}}, "clean_surface": {"work_function_eV": {"r²SCAN+rVV10": 3.96, "PBEsol": 3.86, "RPBE": 3.73}}, "free_atom": {"moment_muB": {"r²SCAN+rVV10": 5.0, "PBEsol": 5.0, "RPBE": 5.0}, "has_fractional_occupations_in": ["PBEsol"]}, "run_times": ["r²SCAN+rVV10 relaxation of a bulk metal in the DFT code (2 atoms): 15 s on 8 vCPUs (AMD EPYC).", "r²SCAN+rVV10 relaxation of a clean slab (64 atoms): 142 s on 16 vCPUs (AMD EPYC).", "search for sites and paths on the learned potential PET-MAD-S v1.6.0 (65 atoms): 47 s on 8 vCPUs (Intel Xeon).", "r²SCAN+rVV10 single points that steer the search in the DFT code, 4 runs (65 atoms): 11 to 16 s each on one H100.", "search for sites and paths on the learned potential PET-OMat-S v1.0.0, corrected to the DFT points so far, 4 runs (65 atoms): 83 to 302 s each on 8 vCPUs (AMD EPYC, Intel Xeon).", "r²SCAN+rVV10 points that settle a minimum, and its search for lower states, in the DFT code (65 atoms): 31 s on one H100.", "r²SCAN+rVV10 points that settle a saddle, and its search for lower states, in the DFT code, 3 runs (65 atoms): 39 to 44 s each on one H100.", "r²SCAN+rVV10 single point of a clean slab, with the search for lower states, in the DFT code (64 atoms): 157 s on 16 vCPUs (AMD EPYC).", "r²SCAN+rVV10 states of a free atom in the DFT code (1 atoms): 89 s on 8 vCPUs (AMD EPYC).", "r²SCAN+rVV10 single points for the adatom's vibrations in the DFT code, 2 runs (65 atoms): 32 to 36 s each on one H100.", "PBEsol relaxation of a bulk metal in the DFT code (2 atoms): 7 s on 8 vCPUs (AMD EPYC).", "PBEsol relaxation of a clean slab, 2 runs (64 atoms): 26 to 138 s each on 16 vCPUs (AMD EPYC, Intel Xeon).", "PBEsol single point of a clean slab, with the search for lower states, in the DFT code (64 atoms): 162 s on 16 vCPUs (Intel Xeon).", "PBEsol states of a free atom in the DFT code (1 atoms): 28 s on 8 vCPUs (AMD EPYC).", "PBEsol points that settle a minimum, and its search for lower states, in the DFT code (65 atoms): 39 s on one H100.", "PBEsol points that settle a saddle, and its search for lower states, in the DFT code, 2 runs (65 atoms): 35 to 45 s each on one H100.", "RPBE relaxation of a bulk metal in the DFT code (2 atoms): 7 s on 8 vCPUs (AMD EPYC).", "RPBE relaxation of a clean slab, 2 runs (64 atoms): 17 to 274 s each on 16 vCPUs (AMD EPYC, Intel Xeon).", "RPBE single point of a clean slab, with the search for lower states, in the DFT code (64 atoms): 136 s on 16 vCPUs (AMD EPYC).", "RPBE states of a free atom in the DFT code (1 atoms): 17 s on 8 vCPUs (AMD EPYC).", "RPBE points that settle a minimum, and its search for lower states, in the DFT code (65 atoms): 36 s on one H100.", "RPBE points that settle a saddle, and its search for lower states, in the DFT code, 2 runs (65 atoms): 38 to 45 s each on one H100."]}